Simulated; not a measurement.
{"formula": "Y2(CN2)3", "space_group": "C2/m", "property": "core-level shift in X-ray photoemission", "of": {"line": "C 1s", "reference": "graphite, in space group 194"}, "method": {"name": "r²SCAN without spin–orbit coupling, with a core electron taken out of one atom in a supercell of 66 atoms, and the valence electrons relaxed (ΔSCF). Our own script subtracts the reference crystal's result", "program": "VASP 6.6.1, with our DFT code and pydefect 0.10.1 for a charged supercell's images", "known_error": "In our tests on 31 lines of mostly covalent crystals with a gap and no oxygen or halogen, it missed the measured shifts by 0.3 eV on average, usually too high, and by about 0.9 in diamond, AlN and ZnS, while in ionic oxides most shifts were about 1 eV too high."}, "notes": ["The hole leaves the supercell charged. The screening part includes a correction of +0.54 eV for its periodic images, with the electrons' permittivity of 3.2 to 6.1 that our DFT code gives in r²SCAN.", "Counted from the valence band's top, as the known error's measurements of such crystals are too, a shift tells as much of that top as of the atom's charge. Counted from the Fermi level, as most spectra are, the line would lie higher by up to that top's real distance from the conduction band. The top is r²SCAN's, whose error differs between kinds of state, so a small shift between two crystals with unlike tops may be the functional's.", "The sites of C are numbered as the structure lists them, and a value without a site is the mean over its atoms.", "A positive shift is a higher binding energy than the reference's. The initial-state part is from the level's depth in the ground state, and the screening part is positive where the hole is screened less well than in the reference. Satellites, vibrations and surfaces are left out.", "The level's depth is from the crystal's own cell, and the screening part from two runs of the supercell with the same settings, with the hole and without. There the hole's atom is a species of its own, and the others may have softer PAW files.", "The reference was calculated at its measured structure.", "The remaining notes are on the crystal's structure and ground state.", "The gap in r²SCAN is typically 20 to 30% too narrow, by our tests."], "values": {"binding_energy_from_the_valence_band_top_eV": 285.55, "binding_energy_shift_eV": 1.15, "initial_state_part_eV": -0.04, "screening_part_eV": 1.18, "binding_energy_from_the_valence_band_top_by_site_eV": {"C1": 285.35, "C2": 285.64}, "binding_energy_shift_by_site_eV": {"C1": 0.95, "C2": 1.24}, "initial_state_part_by_site_eV": {"C1": -0.23, "C2": 0.06}, "screening_part_by_site_eV": {"C1": 1.18, "C2": 1.18}, "counted_from": "the valence band's top", "reference_counted_from": "the Fermi level"}, "structure": {"cell": {"a": 14.299, "b": 3.779, "c": 5.219, "beta": 95.94}, "sites": [["Y", "4i", 0.1342, 0, 0.5704], ["C", "2a", 0, 0, 0], ["C", "4i", 0.3284, 0, 0.9057], ["N", "4i", 0.0119, 0, 0.2354], ["N", "4i", 0.31, 0, 0.6682], ["N", "4i", 0.3434, 0, 0.1376]], "relaxed_in": "r²SCAN", "starting_structure": "a calculated one from the Materials Cloud three-dimensional crystals database, as copied in the data set Massive Atomic Diversity"}, "ground_state": {"method": "r²SCAN", "program": "our DFT code", "energy_above_hull_meV_per_atom": 0, "magnetic_order": "none"}, "run_times": {"this_property": ["Our DFT code, r²SCAN DFPT permittivity and Born charges with their ground state (11 atoms, 144 k-points, 576-point k-mesh for the field's response in a reduced basis): 84 s on 16 vCPUs (AMD EPYC).", "pydefect, image-charge correction: 2 s on 4 vCPUs (AMD EPYC).", "Its runs, timed or not, include those on its reference."]}}